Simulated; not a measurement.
{"reaction": "Ge(EtCp)2 → Ge(EtCp) + EtCp", "what": "Loss of EtCp from bis(ethylcyclopentadienyl)germanium as a radical, in the gas", "ligands": {"EtCp": "ethylcyclopentadienyl"}, "about": "Each species is calculated as one uncharged molecule in vacuum, in its lowest form found, whatever its form in a real solid, liquid or vapour. Molecules are chosen to fill series, and some have never been made.", "series": ["Loss of EtCp from M(EtCp)2 as a radical, in the gas", "Loss of X from GeX2 as a radical, in the gas"], "method": {"program": "The DFT code, in Gaussian basis sets, with all electrons and scalar relativity (X2C).", "structures": "Shapes, conformers and spins were searched with the learned potential OrbMol-v2. The lowest few of each spin were then relaxed in PBE0-D3(BJ), which also gave the harmonic vibrations. That used x2c-TZVPPall on C and H, and the energies' basis on other atoms.", "energies": "Single points on those structures, each with a search for lower electronic states, in x2c-TZVPPall (quadruple zeta from K on) with added diffuse functions, and with no counterpoise correction. Open shells are unrestricted, and so is a singlet where that lowers it. Each species has the spin that is lowest in ωB97M-V, which is the main method. ωB97M(2) is a double hybrid.", "CCSD(T)": "On restricted Hartree–Fock orbitals, in x2c-TZVPPall, plus MP2's change on going to x2c-QZVPPall with added diffuse functions. Hf to Hg instead have cc-pwCVTZ-PP and cc-pwCVQZ-PP, with core potentials. The valence is correlated, with any shells just under it, and the rest is frozen. It isn't extrapolated to a complete basis.", "thermal_terms": "An ideal gas at 1 bar, of rigid rotors with PBE0-D3(BJ)'s unscaled harmonic vibrations. The entropy of modes under about 100 cm⁻¹ is damped by Grimme's formula. Only one conformer counts, so entropies and free energies of floppy molecules are rough. All the methods share these terms, and the spin–orbit shift.", "charges_and_bond_orders": "Intrinsic charges and spin populations come from the DFT code's own form of intrinsic atomic orbitals, and bond orders are Wiberg–Mayer indices in similar orbitals.", "spin_orbit_coupling": "Only degenerate radicals' first-order lowering is counted, from their PBE0 orbitals, or for a free atom from the DFT code's built-in PBE atom."}, "check_against_measurements": "This reaction counts as unchecked, as the check had too few cases like it. On 36 measured main-group bond enthalpies (nearly all to H, halogens or alkyls, and none of them to Ga or In), ωB97M-V is off by a mean of 10 kJ/mol (3.1%), and passes the marks that were set beforehand.", "check_of_the_search": "Of 139 random reactions that were searched again, with 2.5 times the effort and other random starts, 0 of 263 species and 2 of 32 saddles came out over 4 kJ/mol lower. The largest fall in a barrier was 41 kJ/mol (13%). The reaction enthalpies moved by a mean of 0.1 kJ/mol (0.04%). That leaves out 1 whose repeat hadn't ended.", "products_less_reactants": {"enthalpy_at_298_K_kJ_per_mol": {"ωB97M-V": 263.4, "PBE0-D3(BJ)": 260.5, "r²SCAN-D4": 246.9, "ωB97M(2)": 278.1, "CCSD(T)": 269.8}, "agreement": "The 5 values agree on its sign. They span 31 kJ/mol, or 12% of ωB97M-V's.", "its_parts_kJ_per_mol": {"ωB97M-V electronic energy": 274.4, "spin–orbit shift": 0.0, "PBE0-D3(BJ) zero-point energy": -10.8, "heating to 298 K": -0.2}, "PBE0-D3(BJ)_entropy_at_298_K_J_per_mol_K": 207, "ωB97M-V_Gibbs_energy_at_1_bar_kJ_per_mol": {"298 K": 202, "500 K": 157, "700 K": 113}, "D3(BJ)_dispersion's_part_of_PBE0's_value_kJ_per_mol": 19.8}, "the_broken_bond_in_PBE0-D3(BJ)": {"ligand": "EtCp", "binds": "by 2 of its 5 possible donor atoms", "distances_Å": {"Ge–C": [2.33, 2.377, 2.591, 2.647, 2.759]}, "sum_of_those_bonds'_orders": 1.05, "ligand's_intrinsic_charge_e": -0.28, "ligand's_Bader_charge_e": -0.44, "electronic_energy_to_part_the_unrelaxed_fragments_kJ_per_mol": 309, "their_relaxation_afterwards_kJ_per_mol": {"the rest": -16, "the ligand": -21}}, "ceilings_on_the_rate": {"method": "A rough ceiling, as no path was searched: the equilibrium constant, times the rate at which the two products would rejoin if every collision of hard spheres 5 Å across did so, and at most kT/h. A barrier to rejoining, a change of spin or the need to line up makes the real rate lower, perhaps by powers of ten. It's the forward rate alone, in the high-pressure limit, so a small molecule at a reactor's pressure can be far slower, and a surface far faster. The rates aren't checked against measurements, and an error of 10 kJ/mol changes one 8-fold at 300 °C. The methods share their entropies, whose error can be tenfold too, and isn't in the spread.", "200 °C": {"log10_of_the_rate_per_s": {"ωB97M-V": -8.3, "PBE0-D3(BJ)": -8.0, "r²SCAN-D4": -6.5, "ωB97M(2)": -9.9, "CCSD(T)": -9.0}, "spread_across_methods_in_powers_of_ten": 3.4, "in_ωB97M-V": {"set_by": "the products' parting", "ΔH_kJ_per_mol": 262, "log10_of_the_prefactor_of_exp(−ΔH/RT)_per_s": 20.6}}, "300 °C": {"log10_of_the_rate_per_s": {"ωB97M-V": -3.2, "PBE0-D3(BJ)": -2.9, "r²SCAN-D4": -1.7, "ωB97M(2)": -4.5, "CCSD(T)": -3.8}, "spread_across_methods_in_powers_of_ten": 2.8, "in_ωB97M-V": {"set_by": "the products' parting", "ΔH_kJ_per_mol": 261, "log10_of_the_prefactor_of_exp(−ΔH/RT)_per_s": 20.6}}, "400 °C": {"log10_of_the_rate_per_s": {"ωB97M-V": 0.4, "PBE0-D3(BJ)": 0.6, "r²SCAN-D4": 1.7, "ωB97M(2)": -0.7, "CCSD(T)": -0.1}, "spread_across_methods_in_powers_of_ten": 2.4, "in_ωB97M-V": {"set_by": "the products' parting", "ΔH_kJ_per_mol": 260, "log10_of_the_prefactor_of_exp(−ΔH/RT)_per_s": 20.6}}}, "species": [{"species": "Ge(EtCp)2", "name": "bis(ethylcyclopentadienyl)germanium", "formula": "C14H18Ge", "spin": "singlet", "spins_tried": ["singlet", "triplet"], "starts_relaxed": {"by the learned potential": 46, "by DFT, until clearly higher": 6}, "in_PBE0-D3(BJ)": {"bonds_to_the_centre": [{"ligand": "EtCp", "count": 2, "binds": "by 2 of its 5 possible donor atoms", "distances_Å": {"Ge–C": [2.33, 2.377, 2.591, 2.647, 2.759]}, "sum_of_those_bonds'_orders": 1.05, "ligand's_intrinsic_charge_e": -0.28}], "angles_degrees": {"EtCp–Ge–EtCp": [105]}, "centre's_charge_e": {"intrinsic": 0.57, "Bader": 0.89}, "dipole_moment_D": 0.13, "highest_filled_level_eV": -5.95, "orbital_gap_eV": 5.55, "zero_point_energy_kJ_per_mol": 733.0, "entropy_at_298_K_J_per_mol_K": 529, "strongest_harmonic_infrared_bands_[cm⁻¹,km/mol]": [[279, 92], [785, 150], [804, 190], [3027, 61], [3123, 141]], "atoms_Å": "Ge 0.000 0.000 0.000; C -1.980 -0.446 1.869; C -2.118 -1.289 0.751; C -2.161 -2.783 0.772; C -1.430 -3.450 -0.384; C -2.252 -0.453 -0.389; C -2.199 0.902 0.047; C -2.030 0.890 1.447; H -1.813 -0.784 2.882; H -1.747 -3.133 1.721; H -3.208 -3.106 0.765; H -0.371 -3.184 -0.382; H -1.846 -3.146 -1.347; H -1.507 -4.537 -0.321; H -2.433 -0.780 -1.402; H -2.305 1.773 -0.581; H -1.919 1.762 2.074; C 0.643 0.753 -2.109; C 1.704 1.367 -1.391; C 1.901 2.833 -1.170; C 0.625 3.601 -0.864; C 2.564 0.339 -0.962; C 2.061 -0.894 -1.401; C 0.869 -0.653 -2.115; H -0.158 1.263 -2.622; H 2.372 3.263 -2.062; H 2.619 2.971 -0.358; H 0.831 4.664 -0.725; H 0.151 3.225 0.046; H -0.100 3.509 -1.675; H 3.443 0.482 -0.351; H 2.486 -1.866 -1.198; H 0.254 -1.390 -2.608"}}, {"species": "Ge(EtCp)", "name": "(ethylcyclopentadienyl)germanium", "formula": "C7H9Ge", "spin": "doublet", "⟨S²⟩_in_ωB97M-V": 0.754, "spins_tried": ["doublet", "quartet"], "starts_relaxed": {"by the learned potential": 66, "by DFT, until clearly higher": 7}, "in_PBE0-D3(BJ)": {"bonds_to_the_centre": [{"ligand": "EtCp", "count": 1, "binds": "by 3 of its 5 possible donor atoms", "distances_Å": {"Ge–C": [2.153, 2.341, 2.392, 2.836, 2.852]}, "sum_of_those_bonds'_orders": 1.54, "ligand's_intrinsic_charge_e": -0.16}], "centre's_charge_e": {"intrinsic": 0.16, "Bader": 0.38}, "centre's_intrinsic_spin_population": 0.9, "dipole_moment_D": 0.82, "highest_filled_level_eV": -3.98, "orbital_gap_eV": 2.6, "zero_point_energy_kJ_per_mol": 365.3, "entropy_at_298_K_J_per_mol_K": 391, "strongest_harmonic_infrared_bands_[cm⁻¹,km/mol]": [[788, 36], [839, 39], [3038, 30], [3049, 22], [3127, 65]], "atoms_Å": "Ge 0.000 0.000 0.000; C -0.567 -1.942 1.177; C -0.430 -1.333 2.466; C 0.569 -1.721 3.503; C 2.013 -1.483 3.072; C -1.311 -0.269 2.519; C -2.012 -0.182 1.282; C -1.642 -1.303 0.488; H -0.075 -2.847 0.851; H 0.360 -1.161 4.417; H 0.440 -2.780 3.752; H 2.177 -0.430 2.838; H 2.709 -1.775 3.860; H 2.255 -2.060 2.177; H -1.382 0.447 3.325; H -2.800 0.516 1.041; H -2.122 -1.644 -0.415"}}, {"species": "EtCp", "name": "ethylcyclopentadienyl radical", "formula": "C7H9", "smiles": "CCC1=CC=C[CH]1", "spin": "doublet", "⟨S²⟩_in_ωB97M-V": 0.765}], "run_times": ["search over shapes, conformers and spins, with the learned potential OrbMol-v2, 3 runs (16 to 33 atoms): 31 to 324 s each on 4 vCPUs (AMD EPYC).", "PBE0-D3(BJ) relaxations and vibrations, in the DFT code (33 atoms): 721 s on 16 vCPUs (AMD EPYC).", "single points in four functionals, with PBE0's charges and bond orders, in the DFT code (33 atoms): 219 s on 16 vCPUs (AMD EPYC).", "PBE0-D3(BJ) relaxations and vibrations, in the DFT code, 2 runs (16 to 17 atoms): 40 to 642 s each on 8 vCPUs (AMD EPYC).", "single points in four functionals, with PBE0's charges and bond orders, in the DFT code, 2 runs (16 to 17 atoms): 56 to 158 s each on 8 vCPUs (AMD EPYC).", "CCSD(T) in a triple-zeta basis, and MP2 in a quadruple-zeta one, in the DFT code (33 atoms): 68 s on one H200.", "CCSD(T) in a triple-zeta basis, and MP2 in a quadruple-zeta one, in the DFT code, in which at least one calculation stopped for want of memory (17 atoms): 263 s on 16 vCPUs (AMD EPYC).", "CCSD(T) in a triple-zeta basis, and MP2 in a quadruple-zeta one, in the DFT code (17 atoms): 1,004 s on 32 vCPUs (Intel Xeon).", "CCSD(T) in a triple-zeta basis, and MP2 in a quadruple-zeta one, in the DFT code (16 atoms): 399 s on 16 vCPUs (AMD EPYC).", "PBE0-D3(BJ) single points of the two unrelaxed fragments, in the DFT code (17 atoms): 20 s on 8 vCPUs (AMD EPYC)."]}